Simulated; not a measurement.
{"formula": "Sc3Zr3IrTe2", "space_group": "P-62m", "property": "Bader charges", "method": {"name": "r²SCAN, with Bader's analysis of the density", "program": "our DFT code", "known_error": "In our tests on over 100 crystals, our DFT code's and VASP's mean charges of an element differed by 0.01 e in the median, and by about 0.3 e at most, in perchlorates, where our DFT code's match a calculation with all the electrons."}, "notes": ["A Bader charge is not an oxidation state: in a salt it's usually smaller, and in an alloy it also counts how the atoms share the space.", "Our own script averages the atoms' charges, and gives any maximum of the density on a bond between two like atoms of a non-metal or metalloid to those atoms.", "Electrons between the atoms, as in an electride, count as an atom's unless the density has a maximum there.", "The values leave out spin–orbit coupling."], "structure": {"cell": {"a": 7.872, "c": 3.707}, "sites": [["Sc", "3f", 0.3984, 0, 0], ["Zr", "3g", 0.7537, 0, 0.5], ["Ir", "1a", 0, 0, 0], ["Te", "2d", "1/3", "2/3", 0.5]], "relaxed_in": "r²SCAN", "starting_structure": "a calculated one from the Open Quantum Materials Database"}, "values": {"mean_charges_e": {"Sc": 1.31, "Zr": 0.93, "Ir": -3.12, "Te": -1.8}, "mean_basin_volumes_Å3": {"Sc": 13.4, "Zr": 19.3, "Ir": 32.1, "Te": 34.4}}, "ground_state": {"method": "r²SCAN", "program": "our DFT code", "energy_above_hull_meV_per_atom": 21, "magnetic_order": "none"}, "run_times": {"this_property": ["Our DFT code, r²SCAN single point with Bader charges (9 atoms, 637 k-points): 29 s on 4 vCPUs (AMD EPYC)."]}}